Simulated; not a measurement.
{"formula": "BaIrIn6", "space_group": "P4/mmm", "property": "Bader charges", "method": {"name": "r²SCAN, with Bader's analysis of the density", "program": "our DFT code", "known_error": "In our tests on over 100 crystals, our DFT code's and VASP's mean charges of an element differed by 0.01 e in the median, and by about 0.3 e at most, in perchlorates, where our DFT code's match a calculation with all the electrons."}, "notes": ["Sites are numbered by element in the order of the structure's list, and are given only where an element's atoms differ by 0.05 e or more.", "A Bader charge is not an oxidation state: in a salt it's usually smaller, and in an alloy it also counts how the atoms share the space.", "Our own script averages the atoms' charges, and gives any maximum of the density on a bond between two like atoms of a non-metal or metalloid to those atoms.", "Electrons between the atoms, as in an electride, count as an atom's unless the density has a maximum there.", "The values leave out spin–orbit coupling."], "values": {"mean_charges_e": {"Ba": 1.21, "Ir": -1.34, "In": 0.02}, "charges_of_unlike_sites_e": {"In1": -0.52, "In2": 0.29}, "mean_basin_volumes_Å3": {"Ba": 29.0, "Ir": 26.2, "In": 25.8}}, "structure": {"cell": {"a": 4.713, "c": 9.451}, "sites": [["Ba", "1a", 0, 0, 0], ["Ir", "1b", 0, 0, 0.5], ["In", "2h", 0.5, 0.5, 0.1493], ["In", "4i", 0, 0.5, 0.3424]], "relaxed_in": "r²SCAN", "starting_structure": "a calculated one from the Alexandria database"}, "ground_state": {"method": "r²SCAN", "program": "our DFT code", "energy_above_hull_meV_per_atom": 29, "magnetic_order": "none"}, "run_times": {"this_property": ["Our DFT code, r²SCAN single point with Bader charges (8 atoms, 432 k-points): 21 s on 4 vCPUs (AMD EPYC)."]}}